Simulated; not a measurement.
{"formula": "MnMoO4", "space_group": "C2/m", "property": "relaxed structure and ground state", "method": {"name": "PBE+D3", "program": "dft", "in_general": "The crystal is relaxed with density functional theory in a plane-wave PAW code, using PBE+D3, with spin. That is PBE, a GGA functional, with the D3(BJ) correction for dispersion forces. DFT starts from a learned potential's guess (PET-MAD or PET-OMat) where that lies near the starting structure, and from the starting structure too where the guess goes far. A few collinear magnetic orders are tried wherever a moment survives, and the relaxation keeps the starting symmetry unless such an order lowers it. All this is at 0 K, for perfectly ordered crystals, without zero-point energy, spin–orbit coupling or a Hubbard U."}, "caution": "Some of these results are doubtful; see the notes after them.", "values": {"volume_Å3_per_atom": 14.0, "density_g_per_cm3": 4.25, "formation_energy_eV_per_atom": -1.877, "band_gap_eV": 1.14, "least_direct_gap_eV": 1.2, "magnetic_order": "antiferromagnetic", "net_spin_moment_μB_per_formula_unit": 0.0, "largest_atomic_spin_moment_μB": 3.9}, "structure": {"cell": {"a": 10.445, "b": 9.443, "c": 7.121, "beta": 106.87}, "sites": [["Mn", "4g", 0, 0.1843, 0], ["Mn", "4i", 0.2066, 0, 0.3637], ["Mo", "4h", 0, 0.2497, 0.5], ["Mo", "4i", 0.2695, 0, 0.9057], ["O", "4i", 0.141, 0, 0.0375], ["O", "4i", 0.198, 0, 0.6472], ["O", "8j", 0.0432, 0.1526, 0.306], ["O", "8j", 0.1353, 0.345, 0.0285], ["O", "8j", 0.1407, 0.3549, 0.6096]], "relaxed_in": "PBE+D3", "starting_structure": "a measured one from the Crystallography Open Database", "before_relaxation": {"space_group": "C2/m", "cell": {"a": 10.469, "b": 9.516, "c": 7.143, "beta": 106.28}, "sites": [["Mn", "4g", 0, 0.183, 0], ["Mn", "4i", 0.2047, 0, 0.3613], ["Mo", "4h", 0, 0.2516, 0.5], ["Mo", "4i", 0.2707, 0, 0.905], ["O", "4i", 0.1413, 0, 0.0365], ["O", "4i", 0.2029, 0, 0.6534], ["O", "8j", 0.0416, 0.1545, 0.3096], ["O", "8j", 0.1355, 0.3496, 0.0302], ["O", "8j", 0.1369, 0.3548, 0.6083]]}}, "measured": ["Measured at an unlisted temperature: a = 10.469 Å, b = 9.516 Å, c = 7.143 Å and β = 106.28° (Abrahams and Reddy, Journal of Chemical Physics 43, 2533, 1965; COD 1527061). The relaxed volume is 1.6% smaller. In the measured cell, the relaxed fractional coordinates put every atom within 0.06 Å of its measured place."], "notes_on_the_results": {"notes": ["Relaxed MnMoO₄: space group C2/m, 24 atoms in the primitive cell, 14.00 Å³ per atom, 4.25 g/cm³", "Neighbours: Mn1 and Mn2 have 6 O at 2.04 to 2.25 Å [MnO₆ octahedron, angles 78 to 99°]. Mo1 and Mo2 have 4 O at 1.76 to 1.85 Å [MoO₄ tetrahedron, angles 105 to 119°]. O1 has 1 Mo at 1.85 Å and 3 Mn (1 at 2.22 and 2 at 2.25 Å). O2, O4 and O5 have 1 Mo at 1.76 to 1.77 Å and 1 Mn at 2.04 to 2.07 Å (Mo–O–Mn 154 to 165°). O3 has 1 Mo at 1.82 Å and 2 Mn at 2.11 and 2.18 Å. The shortest Mn–Mn distance is 3.34 Å and Mn–Mo 3.51 Å.", "Formation energy: −1.877 eV per atom, from antiferromagnetic γ-Mn (space group I4/mmm, not its usual form), bcc Mo (space group Im-3m) and O₂ molecules.", "D3's coefficients for Mn and Mo aren't steady in this crystal. As its lengths go from 85% to 102%, their change moves D3's energy by 100 meV per atom, by the program s-dftd3. In our tests of HSE06+D3, crystals in which it moved by over 8 meV per atom typically came out 2% larger in volume than in r²SCAN+rVV10, and others 3% smaller. So this cell and its energy may be false.", "Magnetism: antiferromagnetic, with no net moment. Spins are parallel out to 5.09 Å, and opposed in all of the Mn2–Mn2 pairs at 5.22 Å and in all of the Mn1–Mn1 pairs at 5.37 Å. The moments within atomic spheres, whose radii are about 0.4 of each atom's shortest bond and so grow with it, are Mn1 ±3.90, Mn2 ±3.90, Mo2 ±0.04 μB.", "This is the lowest state found from 22 collinear starts. On the structure relaxed from parallel spins, rougher runs with fewer k-points give the states these energies in meV per Mn, by the share of pairs that are opposed: this order (none of Mn1–Mn2 at 3.34 Å, none of Mn2–Mn2 at 5.10 Å and all at 5.23 Å), −29; half of Mn1–Mn2 at 3.34 Å, half of Mn2–Mn2 at 5.10 Å and all at 5.23 Å, −26; none of Mn1–Mn2 at 3.34 Å, half of Mn2–Mn2 at 5.10 Å and all at 5.23 Å, −26; all of Mn1–Mn2 at 3.34 Å, none of Mn2–Mn2 at 5.10 Å and all at 5.23 Å, −24; parallel, 0. With each relaxed and with the full k-points, this state lies 30 meV per Mn below parallel spins. The list leaves out further states, from −26 up.", "Band gap (PBE+D3): 1.14 eV, indirect. The least direct gap is 1.20 eV. That is in the zone of the magnetic cell, which is twice as large as the crystal's primitive cell and folds its bands."], "on_the_method": {"caveats": ["D3's coefficients for Mn and Mo aren't steady in this crystal. As its lengths go from 85% to 102%, their change moves D3's energy by 100 meV per atom, by the program s-dftd3. In our tests of HSE06+D3, crystals in which it moved by over 8 meV per atom typically came out 2% larger in volume than in r²SCAN+rVV10, and others 3% smaller. So this cell and its energy may be false.", "D3's coefficients change steeply with this crystal's size, which may have given it a false cell, energy, modulus or magnetic order."]}}, "run_times": {"this_calculation": ["The learned potential PET-OMat, first guess at the structure, which DFT may not use (24 atoms): 8 s on 4 vCPUs (AMD EPYC).", "PBE+D3 single point, 9 runs (24 atoms, spin-polarised): from 24 s to 39 s (both of those: 45 k-points, light settings) on 4 vCPUs (Intel Xeon), summing to 4.4 min.", "PBE+D3 single point, 22 runs (spin-polarised): from 9 s (24 atoms, 45 k-points, light settings) to 70 s (48 atoms, 60 k-points) on 16 vCPUs, summing to 8.1 min.", "PBE+D3 relaxation, 3 runs (spin-polarised): from 14 s (24 atoms, 32 k-points, 6 steps) to 52 s (24 atoms, 60 k-points, 2 steps) on 16 vCPUs (Intel Xeon), summing to 1.9 min.", "PBE+D3 single point with band energies, 2 runs (48 atoms, 60 k-points, spin-polarised): 1.9 min (bands at 30 k-points) and 2.8 min (bands at 51 k-points) on 16 vCPUs (Intel Xeon).", "s-dftd3, D3 dispersion energies at several volumes (24 atoms): 2 s on 4 vCPUs (AMD EPYC).", "Together these used 4.2 vCPU-hours."]}}